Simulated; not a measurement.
{"formula": "La3Ni7B2", "space_group": "R-3m", "property": "relaxed structure and formation energy", "method": {"name": "r²SCAN", "program": "our DFT code", "known_error": "On alloys and other crystals with few anions or none in our tests, it missed measured formation enthalpies by 0.05 eV per atom and volumes by 1.5% on average. Its competing phases and elements may have used any of our builds. Put on one zero, their energies agreed within 0.13 meV per atom in nine of ten, but about one magnetic run in fifty ended in another state."}, "notes": ["A learned potential took the relaxation's first steps, and DFT finished it. No distortion of lower symmetry was looked for, except any that an order of spins or orbitals brings, so the crystal may be unstable against one.", "The hull is built from a list of measured and predicted phases of these elements, in the same method. Most of those were relaxed by a learned potential and then loosely by DFT, which in a few left the potential's cell as it was.", "In our tests the cohesive energies of 22 transition metals missed by 0.4 eV per atom on average, and a compound carries its elements' errors in proportion.", "The states at the Fermi level are averaged over about 0.1 eV.", "A label such as La1 counts that element's sites, in the structure's order.", "The formation energy is relative to double hcp La, ferromagnetic fcc Ni and α-rhombohedral B."], "structure": {"cell": {"a": 5.211, "c": 21.648}, "sites": [["La", "3a", 0, 0, 0], ["La", "6c", 0, 0, 0.1459], ["Ni", "3b", 0, 0, 0.5], ["Ni", "18h", 0.1631, 0.8369, 0.3978], ["B", "6c", 0, 0, 0.33]], "relaxed_in": "r²SCAN", "before_relaxation": {"source": "a calculated one, made by putting other elements into a structure from the Materials Project or the Crystallography Open Database and relaxing it with the learned potential PET-OMat", "space_group": "R-3m", "cell": {"a": 5.235, "c": 21.748}, "sites": [["La", "3a", 0, 0, 0], ["La", "6c", 0, 0, 0.146], ["Ni", "3b", 0, 0, 0.5], ["Ni", "18h", 0.1629, 0.8371, 0.3979], ["B", "6c", 0, 0, 0.33]]}}, "values": {"formation_energy_eV_per_atom": -0.362, "energy_above_hull_meV_per_atom": 43, "cohesive_energy_eV_per_atom": 5.09, "band_gap_eV": 0.0, "states_at_fermi_level_per_eV_per_atom": 0.69, "unenhanced_sommerfeld_coefficient_mJ_per_K2_per_mol_of_atoms": 1.62, "density_g_per_cm3": 8.31, "volume_Å3_per_atom": 14.14, "magnetic_order": "none", "dimensions_of_bonding": 3, "is_polar": false, "nearest_neighbours_Å": {"Ni–B": 2.03, "Ni–Ni": 2.55, "La–Ni": 2.96}, "neighbours": {"La1": "12 Ni at 2.96 Å, 6 B at 3.01 Å and 2 La at 3.16 Å", "La2": "12 Ni (3 at 3.04, 3 at 3.07 and 6 at 3.15 Å) and 4 La (3 at 3.14 and 1 at 3.16 Å)", "Ni1": "6 Ni at 2.66 Å and 6 La at 3.04 Å [icosahedron]", "Ni2": "2 B at 2.03 and 2.08 Å (94° apart), 6 Ni (2 at 2.55, 3 at 2.66 and 1 at 2.79 Å) and 5 La (2 at 2.96, 1 at 3.07 and 2 at 3.15 Å)", "B": "6 Ni (3 at 2.03 and 3 at 2.08 Å) and 3 La at 3.01 Å [BNi₆La₃ tricapped trigonal prism]"}, "lowest_mixture_of_other_formulas": [{"formula": "LaNi3B", "space_group": "Imma", "share_of_atoms": 0.833, "formation_energy_eV_per_atom": -0.433, "structure_is_from": "the Materials Project"}, {"formula": "LaNi", "space_group": "Cmcm", "share_of_atoms": 0.167, "formation_energy_eV_per_atom": -0.264, "structure_is_from": "the Materials Project"}], "energy_above_that_mixture_meV_per_atom": 43}, "repeats": [{"of": "relaxation and ground state", "report": ["VASP relaxed La₃Ni₇B₂ again in r²SCAN, from our DFT code's structure but with its own starting spins, with VASP's own PAW files and energies of the elements. Our DFT code's values are in brackets.", "It has space group R-3m, with a = 5.213 Å (5.211 Å), c = 21.622 Å (21.648 Å), and no atom shifted by more than 0.002 Å within the cell.", "Formation energy: −0.362 eV per atom (−0.362).", "Volume: 14.14 Å³ per atom (14.14).", "Gap: 0.00 eV (0.00)."], "run_times": {"this_calculation": ["The learned potential PET-OMat, finite-difference Hessian to precondition DFT's relaxation, 2 runs (12 atoms): 9 to 12 s each on 4 vCPUs (AMD EPYC)."]}}], "notes_on_the_results": {"notes": ["Another structure of this formula, one built by analogy in space group P6_3/mmc, lies 2 meV per atom below the crystal, which counts as a tie, and has nearly the same volume.", "No lower state came from starting with parallel or opposed spins."]}, "run_times": {"relaxation_and_ground_state": ["Our DFT code, r²SCAN single point, 7 runs (12 atoms): from 13 s (196 k-points, light settings) to 28 s (675 k-points) on 4 vCPUs, summing to 2.4 min.", "Our DFT code, r²SCAN single point, 3 runs (24 atoms, spin-polarised, light settings): from 19 s (98 k-points) to 40 s (128 k-points) on 16 vCPUs (AMD EPYC), summing to 92 s.", "Our DFT code, r²SCAN relaxation (12 atoms, 245 k-points, 4 steps): 8 s on 16 vCPUs (AMD EPYC).", "Our DFT code, r²SCAN single point with band energies (12 atoms, 320 k-points, bands at 150 k-points): 14 s on 16 vCPUs (AMD EPYC).", "Together these used 40 vCPU-minutes."]}}